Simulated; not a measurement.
{"formula": "C13H13N3OS", "space_group": "P2_1", "property": "band gap under pressure", "method": {"name": "r²SCAN+rVV10, from cells of slightly less and more volume with the shape and atoms relaxed, at 0 K", "program": "dft", "known_error": "In our tests of r²SCAN on nine mostly stiff crystals without moments, the gap's dE/d ln V was on average 1.0 eV from the measured one and its dE/dP 7 meV per GPa, though a soft crystal's error per GPa can be many times that."}, "notes": ["Its molecules, chains or layers are only weakly bound to one another, so the modulus, and any slope per GPa, is rough.", "The remaining notes are on the crystal's structure and ground state.", "In a crystal of molecules, the gap in r²SCAN+rVV10 was typically 35 to 45% narrower than by G₀W₀ in our tests."], "caution": "Some of these results are doubtful; see the notes after them.", "values": {"gap_slope_with_pressure_meV_per_GPa": -54.5, "gap_slope_with_log_volume_eV": 0.92, "least_direct_gap_slope_with_log_volume_eV": 0.97, "hydrostatic_bulk_modulus_GPa": 16.9}, "structure": {"cell": {"a": 9.031, "b": 5.103, "c": 12.437, "beta": 91.88}, "sites": [["C", "2a", 0.0224, 0, 0.178], ["C", "2a", 0.0079, 0.4744, 0.7151], ["C", "2a", 0.048, 0.3314, 0.8971], ["C", "2a", 0.1063, 0.2799, 0.6796], ["C", "2a", 0.1346, 0.2521, 0.5691], ["C", "2a", 0.146, 0.1421, 0.8654], ["C", "2a", 0.1782, 0.1087, 0.7557], ["C", "2a", 0.2307, 0.0658, 0.5338], ["C", "2a", 0.266, 0.4737, 0.3147], ["C", "2a", 0.2791, 0.9139, 0.718], ["C", "2a", 0.3039, 0.8978, 0.6075], ["C", "2a", 0.3514, 0.7381, 0.7927], ["C", "2a", 0.4017, 0.7107, 0.1781], ["H", "2a", 0.042, 0.1047, 0.3446], ["H", "2a", 0.0253, 0.3516, 0.9817], ["H", "2a", 0.0993, 0.1481, 0.1514], ["H", "2a", 0.0777, 0.3825, 0.5125], ["H", "2a", 0.1558, 0.5112, 0.2793], ["H", "2a", 0.198, 0.0188, 0.9267], ["H", "2a", 0.2534, 0.0421, 0.4494], ["H", "2a", 0.2635, 0.4839, 0.4019], ["H", "2a", 0.3013, 0.2784, 0.2899], ["H", "2a", 0.3306, 0.7563, 0.878], ["H", "2a", 0.4302, 0.7656, 0.3382], ["H", "2a", 0.4358, 0.6136, 0.6269], ["H", "2a", 0.4751, 0.4421, 0.9201], ["O", "2a", 0.3979, 0.7228, 0.5661], ["N", "2a", 0.3691, 0.6712, 0.2809], ["N", "2a", 0.4403, 0.5548, 0.7619], ["N", "2a", 0.4998, 0.9036, 0.1581], ["S", "2a", 0.3254, 0.5344, 0.0759]], "relaxed_in": "r²SCAN+rVV10", "starting_structure": "a measured one from the Crystallography Open Database"}, "ground_state": {"method": "r²SCAN+rVV10", "program": "dft", "energy_above_hull_meV_per_atom": 206, "band_gap_eV": 2.29, "magnetic_order": "none"}, "notes_on_the_results": {"notes": ["With 2% less and more volume (steps of 0.02 in ln V), and the shape and atoms relaxed, the pressure changes by +0.37 and −0.30 GPa, which is a bulk modulus of 16.9 GPa. Each 1% of volume changes a by 0.67%, b by 0.01% and c by 0.31%, and the angles too.", "The r²SCAN+rVV10 gap changes by −21 meV when squeezed and by +16 meV when stretched, so dE/d ln V is 0.92 eV and dE/dP is −54.5 meV per GPa.", "The least direct gap changes by −22 meV when squeezed and by +17 meV when stretched, so its dE/d ln V is 0.97 eV and its dE/dP is −57.5 meV per GPa.", "A slope of under 1 eV in the volume is within the method's error, so even its sign is unsure."]}, "run_times": {"this_property": ["r²SCAN+rVV10 relaxation in a fixed cell, 9 runs (62 atoms, 72 k-points): from 37 s (1 step) to 3.7 min (9 steps) on 16 vCPUs (Intel Xeon), summing to 17 min.", "r²SCAN+rVV10 single point with band energies, 3 runs (62 atoms, 24 k-points): from 22 s (bands at 32 k-points) to 26 s (bands at 33 k-points) on 16 vCPUs, summing to 74 s.", "Together these used 5.0 vCPU-hours."]}}